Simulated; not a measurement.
{"formula": "MgIn2", "space_group": "Cmcm", "property": "relaxed structure and formation energy", "method": {"name": "r²SCAN", "program": "dft", "known_error": "On alloys and other crystals with few anions or none in our tests, it missed measured formation enthalpies by 0.05 eV per atom and volumes by 1.5% on average. Its competing phases and elements may have used any of our builds. Put on one zero, their energies agreed within 0.13 meV per atom in nine of ten, but about one magnetic run in fifty ended in another state."}, "notes": ["A learned potential took the relaxation's first steps, and DFT finished it. No distortion of lower symmetry was looked for, except any that an order of spins or orbitals brings, so the crystal may be unstable against one.", "The hull is built from a list of measured and predicted phases of these elements, in the same method. Most of those were relaxed by a learned potential and then loosely by DFT, which in a few left the potential's cell as it was.", "The states at the Fermi level are averaged over about 0.1 eV.", "The formation energy is relative to hcp Mg and tetragonal In."], "values": {"formation_energy_eV_per_atom": -0.05, "energy_above_hull_meV_per_atom": 55, "cohesive_energy_eV_per_atom": 2.22, "band_gap_eV": 0.0, "states_at_fermi_level_per_eV_per_atom": 0.4, "unenhanced_sommerfeld_coefficient_mJ_per_K2_per_mol_of_atoms": 0.93, "density_g_per_cm3": 5.75, "volume_Å3_per_atom": 24.44, "magnetic_order": "none", "dimensions_of_bonding": 3, "is_polar": false, "nearest_neighbours_Å": {"Mg–In": 3.12}, "neighbours": {"Mg": "10 In at 3.12 to 3.22 Å", "In": "5 Mg at 3.12 to 3.22 Å and 5 In (1 at 3.15, 2 at 3.19 and 2 at 3.21 Å)"}, "shortest_distances_of_other_pairs_Å": {"Mg–Mg": 3.79}, "lowest_mixture_of_other_formulas": [{"formula": "Mg2In5", "space_group": "P4/mbm", "share_of_atoms": 0.667, "formation_energy_eV_per_atom": -0.096, "structure_is_by_analogy": true}, {"formula": "Mg3In4", "space_group": "Cmmm", "share_of_atoms": 0.333, "formation_energy_eV_per_atom": -0.123, "structure_is_by_analogy": true}], "energy_above_that_mixture_meV_per_atom": 55}, "structure": {"cell": {"a": 9.39, "b": 5.571, "c": 5.606}, "sites": [["Mg", "4c", 0, 0.2289, 0.25], ["In", "8g", 0.1677, 0.7313, 0.25]], "relaxed_in": "r²SCAN", "before_relaxation": {"source": "a calculated one from the Materials Project", "space_group": "Cmcm", "cell": {"a": 9.606, "b": 5.528, "c": 5.501}, "sites": [["Mg", "4c", 0, 0.1916, 0.25], ["In", "8g", 0.1666, 0.6942, 0.25]]}}, "notes_on_the_results": {"notes": ["Another structure of this formula, one built by analogy with a form of MgAl₂, in space group I4_1/amd, lies 36 meV per atom below the crystal. That structure has a formation energy of −0.086 eV per atom and 24.0 Å³ per atom, and is listed with 12 atoms in its primitive cell. On its own mesh of k-points, that structure's gap is zero in r²SCAN.", "No lower state came from starting with parallel or opposed spins."]}, "run_times": {"relaxation_and_ground_state": ["The learned potential PET-MAD, first guess at the structure, which DFT may not use (6 atoms): 7 s on 4 vCPUs (AMD EPYC).", "r²SCAN single point, 9 runs: from 5 s (6 atoms, 288 k-points, light settings) to 16 s (6 atoms, 240 k-points, spin-polarised, light settings) on 4 vCPUs (Intel Xeon), summing to 1.7 min.", "r²SCAN single point, 2 runs (12 atoms, 144 k-points, spin-polarised, light settings): 7 to 10 s each on 16 vCPUs (Intel Xeon).", "r²SCAN relaxation (6 atoms, 256 k-points, 10 steps): 27 s on 4 vCPUs (Intel Xeon).", "r²SCAN relaxation (6 atoms, 640 k-points, 9 steps): 11 s on 16 vCPUs (Intel Xeon).", "r²SCAN single point with band energies (6 atoms, 300 k-points, bands at 240 k-points): 9 s on 16 vCPUs (Intel Xeon).", "Together these used 19 vCPU-minutes."]}}